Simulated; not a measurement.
{"material": "amorphous Si₈₄Al₁₀P₆ oxide", "nominal_atomic_percent": {"Al": 3.36, "O": 66.44, "P": 2.01, "Si": 28.19}, "how_its_cells_were_made": "The learned potential PET-MAD-S 1.6 cooled 6 melts of about 100 atoms (starting temperature 4300 to 4500 K) at 95 to 99 K/ps, with its pressure corrected to DFT's, to 45% of their starting temperature, and then to 300 K in a few ps. VASP, in r²SCAN+rVV10 without spin, then relaxed each glass's atoms and volume at 0 K. Springs kept the hot anions from pairing. So fast a quench leaves more disorder than a real glass has, and the composition may really crystallise or unmix.", "cell": "Number 3 of 6. One cell's values scatter about the glass's.", "atoms_in_the_cell": {"Al": 4, "O": 67, "P": 2, "Si": 28}, "structure": {"method": "A learned potential's quench, last relaxed in r²SCAN+rVV10 by our DFT code.", "cubic_cell_side_angstrom": 11.417, "positions_angstrom": {"Al": [[0.45, 1.77, 6.82], [4.16, 2.46, 4.11], [4.85, 10.1, 0.41], [0.91, 9.35, 3.64]], "O": [[3.85, 4.41, 3.88], [0.63, 4.58, 2.85], [0.67, 9.85, 7.38], [6.86, 2.34, 1.84], [10.54, 0.99, 10.59], [0.02, 7.91, 8.98], [2.69, 1.72, 4.6], [8.78, 2.94, 11.12], [9.6, 0.63, 3.68], [10.34, 4.71, 9.99], [0.55, 6.1, 7.28], [7.65, 0.86, 7.42], [0.13, 1.81, 4.88], [10.08, 10.13, 9.08], [9.84, 5.92, 2.8], [5.06, 8.46, 3.97], [8.69, 7.17, 5.07], [0.71, 3.71, 0.25], [8.97, 3.15, 8.03], [7.44, 7.81, 9.32], [11.0, 8.68, 4.59], [8.66, 0.71, 0.99], [8.92, 2.29, 5.59], [1.34, 5.73, 9.81], [6.32, 7.4, 6.12], [1.1, 11.11, 3.64], [5.32, 4.51, 1.71], [6.02, 9.24, 10.89], [4.38, 2.1, 2.46], [5.69, 1.03, 9.33], [3.86, 6.67, 2.39], [4.39, 4.4, 6.38], [2.78, 4.32, 1.54], [6.04, 0.2, 0.62], [3.84, 6.67, 5.29], [4.15, 9.21, 1.65], [0.26, 8.88, 2.02], [2.43, 8.57, 3.61], [10.79, 5.03, 5.15], [11.3, 6.13, 0.55], [6.67, 10.12, 8.62], [8.1, 0.6, 9.94], [10.37, 1.04, 7.33], [4.18, 8.87, 6.49], [9.4, 9.92, 2.31], [9.76, 8.64, 6.93], [1.92, 4.87, 5.47], [6.77, 5.05, 5.17], [5.62, 2.59, 5.04], [8.71, 5.47, 0.49], [7.24, 11.24, 2.96], [3.1, 10.13, 8.41], [1.73, 0.84, 7.47], [8.62, 9.79, 4.8], [1.06, 10.92, 9.76], [2.58, 7.51, 8.25], [4.98, 2.51, 11.36], [7.69, 4.75, 9.58], [0.43, 3.46, 7.07], [9.54, 7.92, 1.02], [3.91, 11.32, 10.99], [8.23, 5.68, 7.18], [9.87, 3.3, 3.39], [1.25, 2.11, 2.39], [6.57, 3.64, 7.39], [10.61, 10.01, 0.14], [4.97, 8.29, 8.9]], "P": [[6.37, 8.79, 9.45], [10.36, 9.18, 1.39]], "Si": [[3.82, 8.26, 2.9], [3.45, 5.15, 5.33], [9.85, 6.33, 1.23], [7.54, 6.34, 5.86], [8.86, 4.48, 10.63], [1.38, 1.25, 3.8], [8.69, 10.74, 3.53], [10.8, 9.1, 8.05], [0.53, 4.83, 6.29], [7.03, 0.28, 8.79], [5.04, 1.0, 10.81], [5.37, 2.9, 1.49], [10.62, 4.74, 3.58], [1.67, 10.85, 8.23], [3.94, 5.09, 2.33], [9.58, 8.53, 5.32], [9.03, 1.38, 10.98], [4.92, 7.87, 5.47], [9.93, 2.03, 4.38], [7.87, 4.35, 8.03], [1.15, 6.81, 8.59], [0.28, 5.04, 10.82], [7.2, 0.78, 1.66], [8.97, 1.79, 7.15], [5.89, 3.88, 5.95], [10.95, 10.89, 10.21], [1.34, 3.62, 1.75], [3.68, 8.69, 8.01]]}}, "density": {"method": "The volume that VASP's r²SCAN+rVV10 gave after the learned potential's quench.", "known_error": "It was 4% from the measured density (root mean square) in 45 oxide glasses and dense films.", "g_per_cm3": 2.26}, "thermal_conductivity": {"method": "Calculated by the harmonic theory of Allen and Feldman, in r²SCAN+rVV10 without spin, by our plane-wave PAW DFT code. That relaxed the cell's atoms again at its volume, to 0.003 eV/Å, and found its force constants by perturbation theory, at 500 eV and Γ. They were interpolated to 4×4×4 wavevectors, with the long-ranged forces of the Born charges. A mode's diffusivity sums its couplings to the others by the heat flux, and we gave that sum's delta function a Gaussian's standard deviation of 1.5 meV, which is four spacings of the lower half of the modes. The modes have Bose–Einstein statistics, and the structure is frozen at every temperature. Anharmonicity, the long free paths of sound waves, any electrons' heat and a film's interfaces are left out.", "known_error": "It usually reads low, and it failed its check on films. For about 55 bulk oxide glasses at room temperature, it gave a median 0.8 of the measured value, and 0.65 to 1.1 for eight in ten. About a quarter of those were measured as diffusivities, which we multiplied by our own heat capacities. For 19 oxide and nitride films the median was 0.8 too, but that range was 0.5 to 1.6, and it predicted the changes between one laboratory's films no better than assuming none. In–Zn and In–Ga–Zn oxides read 0.45 to 0.75, and no oxide of Hf or Zr could be checked. Other temperatures are nearly unchecked, and the cold values can be much lower still, as Si₃N₄'s was at 100 K.", "at_300_k_w_per_m_k": 0.841, "along_x_y_and_z_at_300_k_w_per_m_k": [0.687, 0.975, 0.86], "by_temperature_w_per_m_k": {"100 K": 0.421, "150 K": 0.581, "200 K": 0.694, "250 K": 0.778, "300 K": 0.841, "400 K": 0.929, "500 K": 0.986, "600 K": 1.02}}, "dielectric_response": {"method": "Perturbation theory in r²SCAN+rVV10 by our DFT code, on a shifted 2×2×2 mesh, with the ions' part from the harmonic modes at Γ. One soft mode can dominate that part in a cell.", "known_error": "These weren't themselves checked against measurements. In 356 oxide cells both constants were a median 2% above those of a method in VASP, whose static constant erred by about 25% against measured oxides. That one was 1.6 to 1.8 times too high for five of nine films with much La or Zr, and only 0.4 to 0.6 of the four highest measured constants, those of Nb₂O₅, SrTa₂O₆, LaLuO₃ and a bismuth borate.", "electronic_dielectric_constant": 2.17, "static_dielectric_constant": 3.88, "mean_born_charges_e": {"Al": 2.64, "O": -1.58, "P": 3.56, "Si": 3.14}}, "run_times": ["r²SCAN+rVV10 relaxation, perturbation theory with a field and Allen–Feldman sums in our DFT code (101 atoms): 404 s on 16 vCPUs (AMD EPYC)."]}